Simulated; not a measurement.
{"guest": "Zr", "face": "RuAl(110)", "about": "Zr in place of Ru, from the face inwards. That bears on whether it gathers at the face of a growing film of RuAl, or is buried in it. The face was cut from the crystal with a = 2.99 Å, with Al and Ru outermost. In r²SCAN+rVV10 a thinner clean slab has a lower magnetic state, which isn't used.", "method": "Plane-wave PAW DFT in VASP 6.6.1, with its usual datasets at 450 eV. rev-vdW-DF2 made the structures, from the proposals of the learned potential PET-MAD. RPBE, BEEF-vdW and r²SCAN+rVV10 are single points on those, with all lengths scaled to each one's own lattice. The face is an ideal one, in a small cell with no other defect, and energies are electronic unless they say otherwise. The slab is Al36Ru36, 10.6 Å thick with its lowest 24 atoms held, in a cell of 0.76 nm² by 24.1 Å. Its k-mesh is 3×3 for structures and 4×4 shifted for energies, which are extrapolated from a Gaussian smearing of 0.2 eV, and have a dipole correction. The slab's runs have no spin, and each state was tested for a magnet from one start in rev-vdW-DF2. Against rev-vdW-DF2's, lengths are +1.0% in RPBE, +0.6% in BEEF-vdW, -0.4% in r²SCAN+rVV10. The guest is counted from solid Zr, and the atom that it replaces from solid Ru, which needn't be in equilibrium with this compound.", "search": "One Ru atom was replaced in each of 3 of its planes. At each site, PET-MAD relaxed 32 starts up to 1.5 Å off the site, and DFT the lowest one or two that stayed within 2.4 Å of it and left the other atoms on theirs. Any structure in which whole planes of the film had slid was set aside, even if lower, since these values are for the unfaulted film. The guest may be lower between the atoms, on top of the face, or where a neighbour has filled the site, none of which is sought here, and nor is any barrier.", "known_errors": ["Our check against measurements, mostly quoted ones, had only lone atoms in pure metals, with no halogen and only two on a lattice site. It added the interstitials' zero-point energies. For the deepest H's energy against the enthalpy of solution in the bulk, in 14 cases (H), rev-vdW-DF2 was off by a mean 0.11 eV (24% of their mean size), and by 21% in the changes between them, which met our mark. The first figure is 42% in RPBE, 52% in BEEF-vdW and 23% in r²SCAN+rVV10. For the face's state against the deepest, beside the enthalpy of segregation, in 15 cases (C, S, Si and H), rev-vdW-DF2 was off by a mean 0.29 eV (23% of their mean size), and by 56% in the changes between them, which missed our mark. The first figure is 25% in RPBE, 25% in BEEF-vdW and 30% in r²SCAN+rVV10. Those on a lattice site were off by 0.70 eV (50%) and 0.75 eV (79%), against measurements that we had marked beforehand as weak.", "In random samples, the differences between a case's states and tops moved by a mean 0.01 eV (1% of their mean size) and at most 0.10 eV, in 174 cases, with two more k-points each way in rev-vdW-DF2. Lone atoms' formation energies then moved by a mean 0.01 eV (1% of their mean size) and at most 0.14 eV, in 171 cases. The Bader charges' grid wasn't tested.", "Our DFT code, a second code with its own datasets, differed on the energies between states and tops by a mean 0.02 eV (1% of their mean size) and at most 0.14 eV, in 122 cases, and in r²SCAN+rVV10 by a mean 0.02 eV (1% of their mean size) and at most 0.15 eV, in 122 cases. It didn't repeat the formation energies.", "On lattice sites, a larger slab moved those differences in rev-vdW-DF2 by a mean 0.11 eV (13% of their mean size) and at most 0.53 eV, in 18 cases, and the formation energies by a mean 0.09 eV (5% of their mean size) and at most 0.59 eV, in 20 cases.", "Between the atoms, a larger slab moved those differences in rev-vdW-DF2 by a mean 0.08 eV (4% of their mean size) and at most 0.37 eV, in 9 cases, and the formation energies by a mean 0.05 eV (4% of their mean size) and at most 0.20 eV, in 9 cases.", "With three times the starts, on the same potential, 1 of 119 states and 1 of 15 tops were new or over 0.05 eV lower."], "sites": [{"site_under_the_outermost_atoms_Å": 0.0, "the_guest_lies": "in the site", "formation_energy_eV": {"rev-vdW-DF2": -0.77, "RPBE": -0.64, "BEEF-vdW": -0.56, "r²SCAN+rVV10": -0.79, "range": "0.23 eV, 33% of their mean size", "signs": "agree"}, "energy_over_that_at_4.2_Å_eV": {"rev-vdW-DF2": -1.09, "RPBE": -0.96, "BEEF-vdW": -0.91, "r²SCAN+rVV10": -1.12, "range": "0.21 eV, 21% of their mean size", "signs": "agree"}, "in_rev-vdW-DF2": {"move_off_the_site_Å": 0.11, "height_over_the_clean_face's_outermost_atoms_Å": 0.09, "nearest_neighbours_Å": {"Al": [2.78, 2.78, 2.83, 2.83, 2.86, 2.86], "Ru": [2.84, 2.84, 2.89, 2.9]}, "bader_charge_e": 1.13, "largest_move_of_a_film_atom_Å": 0.29, "it_and_its_neighbours_Å": "Zr 0.00 0.00 0.09; Al -1.51 -2.33 0.04; Al 1.51 2.34 0.04; Al 0.53 -1.51 -2.24; Al -0.54 1.52 -2.24; Ru 1.88 0.66 -1.92; Ru -1.89 -0.66 -1.92; Al 2.74 -0.81 0.08; Al -2.74 0.82 0.08; Ru 0.99 -2.71 -0.01; Ru -0.99 2.72 -0.01"}}, {"site_under_the_outermost_atoms_Å": 2.1, "the_guest_lies": "in the site", "formation_energy_eV": {"rev-vdW-DF2": -0.67, "RPBE": -0.52, "BEEF-vdW": -0.48, "r²SCAN+rVV10": -0.56, "range": "0.19 eV, 34% of their mean size", "signs": "agree"}, "energy_over_that_at_4.2_Å_eV": {"rev-vdW-DF2": -0.99, "RPBE": -0.84, "BEEF-vdW": -0.83, "r²SCAN+rVV10": -0.89, "range": "0.16 eV, 18% of their mean size", "signs": "agree"}, "in_rev-vdW-DF2": {"move_off_the_site_Å": 0.3, "height_over_the_clean_face's_outermost_atoms_Å": -1.81, "nearest_neighbours_Å": {"Ru": [2.59, 2.59, 2.88, 2.88, 3.14, 3.14], "Al": [2.76, 2.76, 2.79, 2.79, 2.86, 2.86, 2.93, 2.93]}, "bader_charge_e": 1.18, "largest_move_of_a_film_atom_Å": 0.52, "it_and_its_neighbours_Å": "Zr 0.00 0.00 -1.81; Ru -1.82 -0.63 -0.07; Ru 1.82 0.63 -0.07; Al 1.55 2.26 -2.11; Al -1.55 -2.26 -2.11; Al -2.67 0.77 -2.11; Al 2.67 -0.77 -2.11; Al -0.57 1.65 0.45; Al 0.57 -1.65 0.45; Ru -0.96 2.70 -2.05; Ru 0.96 -2.70 -2.05; Al -0.52 1.47 -4.29; Al 0.52 -1.47 -4.29; Ru -1.95 -0.69 -4.17; Ru 1.95 0.69 -4.17"}}, {"site_under_the_outermost_atoms_Å": 4.2, "the_guest_lies": "in the site", "formation_energy_eV": {"rev-vdW-DF2": 0.32, "RPBE": 0.32, "BEEF-vdW": 0.35, "r²SCAN+rVV10": 0.33, "range": "0.03 eV, 9% of their mean size", "signs": "agree"}, "in_rev-vdW-DF2": {"move_off_the_site_Å": 0.11, "height_over_the_clean_face's_outermost_atoms_Å": -4.11, "nearest_neighbours_Å": {"Al": [2.76, 2.76, 2.79, 2.79, 2.79, 2.79, 2.82, 2.82], "Ru": [2.79, 2.79, 2.86, 2.86, 2.95, 2.95]}, "bader_charge_e": 1.12, "largest_move_of_a_film_atom_Å": 0.31, "it_and_its_neighbours_Å": "Zr 0.00 0.00 -4.11; Al -1.56 -2.27 -4.19; Al 1.56 2.27 -4.19; Ru -1.88 -0.66 -2.16; Ru 1.88 0.66 -2.16; Al 2.68 -0.77 -4.19; Al -2.68 0.77 -4.19; Al 0.54 -1.55 -1.86; Al -0.54 1.55 -1.86; Al 0.53 -1.49 -6.45; Al -0.53 1.49 -6.45; Ru 0.96 -2.70 -4.17; Ru -0.96 2.70 -4.17; Ru -1.93 -0.68 -6.25; Ru 1.93 0.68 -6.25"}}], "run_times": ["rev-vdW-DF2 single points on a crystal at several volumes in VASP, 3 runs (2 atoms): 289 to 379 s each on 16 vCPUs (AMD EPYC, Intel Xeon).", "RPBE single points on a crystal at several volumes in VASP, 3 runs (2 atoms): 29 to 52 s each on 16 vCPUs (AMD EPYC, Intel Xeon).", "BEEF-vdW single points on a crystal at several volumes in VASP, 3 runs (2 atoms): 356 to 384 s each on 16 vCPUs (AMD EPYC, Intel Xeon).", "r²SCAN+rVV10 single points on a crystal at several volumes in VASP, 3 runs (2 atoms): 96 to 272 s each on 16 vCPUs (AMD EPYC).", "a search with the learned potential PET-MAD, 4 runs (72 atoms): 50 to 69 s each on 16 vCPUs (AMD EPYC).", "rev-vdW-DF2 relaxation of a slab in VASP, with the learned potential PET-MAD choosing the steps, 5 runs (72 atoms): 670 to 1,403 s each on 16 vCPUs (AMD EPYC, Intel Xeon).", "rev-vdW-DF2 single point on a slab in VASP, with Bader's charges by critic2, 4 runs (72 atoms): 677 to 1,064 s each on 16 vCPUs (AMD EPYC, Intel Xeon).", "RPBE, BEEF-vdW and r²SCAN+rVV10 single points on a slab in VASP, 4 runs (72 atoms): 2,503 to 5,993 s each on 16 vCPUs (AMD EPYC, Intel Xeon).", "rev-vdW-DF2 test for spin in VASP, 4 runs (72 atoms): 2,050 to 2,760 s each on 16 vCPUs (AMD EPYC, Intel Xeon)."]}